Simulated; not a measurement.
{"formula": "BaP2O6", "space_group": "P2_12_12_1", "property": "dielectric response", "method": {"name": "r²SCAN perturbation theory, at 0 K", "program": "dft", "known_error": "In our tests against measurements, in r²SCAN, electronic permittivities of main-group and closed-shell compounds were typically 4% too high (65 crystals), and static ones under 20 were 4% off (85, mostly measured at room temperature)."}, "notes": ["The indices and the reflectance, at normal incidence, hold well below the gap and above the vibrations, and the polarisability is by Clausius and Mossotti's relation. A single permittivity is a mean over directions, and the single index and the reflectance follow from the mean electronic permittivity. The principal indices are listed lowest first, and the birefringence is their spread.", "Tensors have x along a and y in the plane of a and b, and a Born tensor is that of the atom at its site's listed position, with a row for each direction of the field. An element's sites are numbered in the structure's order.", "The listed frequencies are harmonic, at Γ and transverse, with each degenerate set given once. Stability away from Γ wasn't calculated.", "The static permittivity is for a cell that keeps its shape, so it leaves out any part from a piezoelectric strain.", "The remaining notes are on the crystal's structure and ground state.", "The gap in r²SCAN is typically 20 to 30% too narrow, by our tests."], "values": {"static_permittivity": 7.66, "electronic_permittivity": 2.66, "ionic_permittivity": 5.0, "refractive_index": 1.63, "principal_refractive_indices": [1.627, 1.632, 1.633], "birefringence": 0.005, "reflectance_below_the_gap": 0.057, "electronic_polarisability_Å3_per_formula_unit": 10.8, "static_permittivity_tensor": [[8.81, 0, 0], [0, 7.55, 0], [0, 0, 6.64]], "electronic_permittivity_tensor": [[2.67, 0, 0], [0, 2.65, 0], [0, 0, 2.66]], "born_charges_e": [{"site": "Ba", "mean": 2.75, "tensor": [[2.75, -0.01, 0.03], [0.03, 2.65, 0.04], [0.06, -0.12, 2.84]]}, {"site": "P1", "mean": 3.46, "tensor": [[3.64, -0.26, 0.14], [0.35, 3.54, -0.1], [-0.06, -0.07, 3.21]]}, {"site": "P2", "mean": 3.4, "tensor": [[3.58, -0.28, 0.15], [0.33, 3.33, 0.16], [-0.07, -0.3, 3.3]]}, {"site": "O1", "mean": -1.51, "tensor": [[-1.45, -0.08, 0.07], [0.01, -1.12, 0.23], [0.07, 0.28, -1.97]]}, {"site": "O2", "mean": -1.48, "tensor": [[-0.99, 0.05, 0], [-0.04, -1.59, -0.3], [0.01, -0.09, -1.87]]}, {"site": "O3", "mean": -1.51, "tensor": [[-1.37, 0.12, -0.08], [0.23, -2.05, 0.34], [-0.02, 0.21, -1.11]]}, {"site": "O4", "mean": -1.56, "tensor": [[-1.31, 0.02, 0.17], [0.14, -1.41, -0.25], [0.24, -0.25, -1.95]]}, {"site": "O5", "mean": -1.77, "tensor": [[-2.48, -1.03, -0.46], [-0.78, -1.79, -0.16], [-0.37, -0.26, -1.05]]}, {"site": "O6", "mean": -1.78, "tensor": [[-2.37, -1.0, -0.26], [-0.77, -1.56, -0.34], [-0.18, -0.44, -1.41]]}], "infrared_active_frequencies_cm-1": [53, 61, 66, 73, 87, 91, 92, 95, 107, 112, 114, 114, 121, 125, 129, 138, 141, 149, 159, 162, 172, 179, 181, 188, 222, 223, 232, 272, 273, 282, 286, 293, 301, 377, 381, 382, 398, 400, 400, 428, 429, 430, 480, 490, 492, 494, 498, 502, 547, 555, 555, 597, 599, 602, 673, 682, 685, 764, 764, 765, 851, 851, 851, 1007, 1012, 1013, 1082, 1082, 1093, 1151, 1153, 1159, 1239, 1250, 1260, 1287, 1301, 1334], "permittivity_that_each_adds": [0.0, 0.01, 0.0, 0.04, 0.04, 0.0, 0.1, 1.14, 1.1, 0.03, 0.0, 0.09, 0.03, 0.56, 0.01, 0.22, 0.03, 0.04, 0.04, 0.2, 0.0, 0.01, 0.01, 0.0, 0.0, 0.07, 0.0, 0.0, 0.02, 0.0, 0.01, 0.0, 0.0, 0.01, 0.01, 0.01, 0.01, 0.1, 0.0, 0.01, 0.0, 0.0, 0.08, 0.01, 0.29, 0.0, 0.01, 0.08, 0.0, 0.02, 0.0, 0.03, 0.0, 0.01, 0.03, 0.01, 0.01, 0.01, 0.0, 0.03, 0.0, 0.0, 0.19, 0.04, 0.01, 0.0, 0.07, 0.02, 0.0, 0.01, 0.0, 0.01, 0.07, 0.0, 0.02, 0.01, 0.02, 0.0], "other_optical_frequencies_cm-1": [33, 55, 65, 90, 115, 129, 144, 159, 188, 218, 277, 295, 376, 398, 426, 481, 495, 548, 597, 684, 759, 851, 1005, 1078, 1157, 1247, 1278], "highest_polar_longitudinal_frequency_cm-1": 1335}, "measured": ["Measured on Ba(PO3)2 (amorphous): refractive index 1.5899 (at 546.06 nm, melt-quenched glass).", "Measured on Ba(PO3)2 (amorphous): refractive index 1.5899 (at 546.1 nm).", "Measured on Ba(PO3)2 (amorphous): refractive index 1.585 (at 589.3 nm, melt-quenched glass, nominal batch composition)."], "structure": {"cell": {"a": 4.511, "b": 8.35, "c": 13.434}, "sites": [["Ba", "4a", 0.0107, 0.0554, 0.124], ["P", "4a", 0.0368, 0.3234, 0.6536], ["P", "4a", 0.0412, 0.9711, 0.3952], ["O", "4a", -0.0003, 0.868, 0.7402], ["O", "4a", 0.0249, 0.882, 0.2994], ["O", "4a", 0.0309, 0.66, 0.8829], ["O", "4a", 0.0384, 0.3814, 0.0127], ["O", "4a", 0.1319, 0.6391, 0.1155], ["O", "4a", 0.1342, 0.9558, 0.9154]], "relaxed_in": "r²SCAN", "starting_structure": "a measured one from the Crystallography Open Database"}, "ground_state": {"method": "r²SCAN", "program": "dft", "energy_above_hull_meV_per_atom": 0, "magnetic_order": "none"}, "notes_on_the_results": {"notes": ["Of the 5.00 that the ions add to the mean permittivity, 1.14 comes from the vibration at 95 cm⁻¹ (kinetic energy 54% Ba, 28% O and 18% P), 1.10 from that at 107 cm⁻¹ (45% Ba, 36% O and 20% P) and 0.56 from that at 125 cm⁻¹ (45% O, 40% Ba and 15% P). The lowest vibration that adds 0.1 or more is at 92 cm⁻¹ (57% O and 35% P), and adds 0.10. The polar vibrations' mean frequency, weighted by what each adds and taken over inverse squares, is 125 cm⁻¹.", "The lowest optical vibration's kinetic energy is 51% Ba, 31% O and 18% P, and the highest one's 54% O and 46% P."]}, "run_times": {"this_property": ["r²SCAN DFPT Γ-point phonons, permittivity and Born charges with their ground state (36 atoms, 24 k-points, further k-points of its own for the field's response): 4.1 min on 16 vCPUs (AMD EPYC)."]}}